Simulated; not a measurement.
{"conductor": "Ta (bcc)", "space_group": "Im-3m (229)", "shape": "a free-standing (110) film", "atoms_in_the_bare_cut's_repeat": "Ta", "nominal_thickness_nm_at_r²SCAN's_lattice": 0.23, "series": ["The (110) films of Ta (bcc)"], "about": "The ballistic conductance counts the channels that are open along the current, with the atoms at rest. It's the most that this perfect periodic structure could pass, with ideal contacts, and isn't a resistivity: a real line conducts far less once it's longer than a mean free path, and roughness can scatter its surface's states most.", "method": "Plane-wave PAW DFT in VASP, in r²SCAN, PBEsol, RPBE and PBEsol+SOC, at 450 eV, with the datasets Ta_pv, about 15 Å of vacuum and no dipole correction. The structure is r²SCAN's, and in PBEsol and RPBE it's scaled evenly to that method's own bulk volume, without being relaxed again. PBEsol+SOC adds spin–orbit coupling to PBEsol's converged potential, without further self-consistency. The self-consistent run, which gives the work function, has a Gaussian smearing of 0.06 eV, and k-points that span 60 Å or more. In its fixed potential we took the bands and their slopes at 640 k-points in r²SCAN, on a mesh that is 2 times as fine near the Fermi level. Our own script then continued each level linearly across its cell of that mesh, found the chemical potential at 300 K, and averaged the number of open channels over the electrons' energies. The bulk's values are calculated likewise, along the same direction. The nominal thickness is that of a layer that holds the conductor's atoms at the bulk's mean volume for an atom. The excess energy is at 0 K, over as much of the bulk crystal as its atoms make. 1 fΩ m² is 10⁻¹⁵ Ω m², and one quantum is 77.5 µS.", "structure_found_by": "It's a flat cut through the crystal. It keeps r²SCAN's bulk lattice along its plane, in the shortest repeat. PBEsol relaxed all its atoms, both as cut and from a shaken start with no symmetry. The shaken one ended no lower, to within 3 meV, so r²SCAN then relaxed the other. Longer repeats and other packings weren't searched, so it needn't be the lowest form, and a real film might reconstruct or break up. r²SCAN's relaxation has 0.1 eV of smearing, and k-points that span 40 Å or more. With those it also tried a start with parallel moments. No moment of 0.1 μB stayed that lowers the cell by 3 meV, so the final runs start with no spin.", "tests": "Our sums gave free electrons' exact conductance within 1% in one, two and three dimensions, but they can miscount at a node or a small gap, usually upwards, unless the mesh there is very fine. Several metals' bulk conductances are within about 1% of those that a second code, our DFT code, gave by another method, and CoSi's and CuAl2's within 3%. A finer mesh moved most tested bulks' by at most about 1%. In seven films, of Cu, Ru, Mo, NiAl, MoP, CoSi and NbAs, a cutoff of 600 eV, 5 Å more vacuum, denser k-points or a finer mesh for the bands moved r²SCAN's conductance by at most 1.1%, its excess energy by 0.4% and its work function by 0.03 eV (0.7%). ", "lab_check": "The conductance hasn't been checked against measurements. The work functions missed our check, on 24 clean faces of ten elements, in films of 1.5 nm or more, against Derry, Kern and Worth's recommended values (as arXiv:1902.07811 quotes them). On average r²SCAN's were 0.28 eV (5.9%) off, PBEsol's 0.20 eV (4.2%) and RPBE's 0.41 eV (8.7%), mostly too low, where our mark was 5%. Their changes between faces were 38 to 43% off, against a mark of 35%, though about 89% had the right sign.", "results": {"r²SCAN": {"ballistic_conductance_along": {"[1-1-1]": {"in_quanta_of_2e2_over_h_per_nm_of_width": 6.92, "per_area_of_the_cross_section_per_fOhm_m2": 2.29, "the_bulk's_per_fOhm_m2": 1.71, "over_the_bulk's": 1.34, "quanta_with_the_chemical_potential_shifted_by_eV": {"-0.2": 7.0, "-0.1": 6.89, "+0.1": 7.12, "+0.2": 7.43}, "conductivity_over_the_bulk's_if_all_states_had_one_lifetime": 1.41}, "[001]": {"in_quanta_of_2e2_over_h_per_nm_of_width": 8.01, "per_area_of_the_cross_section_per_fOhm_m2": 2.65, "the_bulk's_per_fOhm_m2": 1.76, "over_the_bulk's": 1.51, "quanta_with_the_chemical_potential_shifted_by_eV": {"-0.2": 8.35, "-0.1": 8.15, "+0.1": 8.02, "+0.2": 8.02}, "conductivity_over_the_bulk's_if_all_states_had_one_lifetime": 1.65}}, "density_of_states_at_the_chemical_potential_per_eV_and_atom_of_the_conductor": 1.66, "the_bulk's_density_of_states": 1.22, "work_function_eV": 4.83, "excess_energy_eV_per_atom": 3.049, "excess_energy_per_nominal_surface_J_m2": 3.15}, "PBEsol": {"lengths_scaled_by": 0.992, "ballistic_conductance_along": {"[1-1-1]": {"in_quanta_of_2e2_over_h_per_nm_of_width": 7.16, "per_area_of_the_cross_section_per_fOhm_m2": 2.39, "the_bulk's_per_fOhm_m2": 1.8, "over_the_bulk's": 1.33, "quanta_with_the_chemical_potential_shifted_by_eV": {"-0.2": 7.35, "-0.1": 7.18, "+0.1": 7.48, "+0.2": 7.6}, "conductivity_over_the_bulk's_if_all_states_had_one_lifetime": 1.34}, "[001]": {"in_quanta_of_2e2_over_h_per_nm_of_width": 8.0, "per_area_of_the_cross_section_per_fOhm_m2": 2.67, "the_bulk's_per_fOhm_m2": 1.85, "over_the_bulk's": 1.44, "quanta_with_the_chemical_potential_shifted_by_eV": {"-0.2": 8.3, "-0.1": 8.09, "+0.1": 8.09, "+0.2": 8.08}, "conductivity_over_the_bulk's_if_all_states_had_one_lifetime": 1.5}}, "density_of_states_at_the_chemical_potential_per_eV_and_atom_of_the_conductor": 1.74, "the_bulk's_density_of_states": 1.26, "work_function_eV": 4.89, "excess_energy_eV_per_atom": 3.084, "excess_energy_per_nominal_surface_J_m2": 3.24}, "RPBE": {"lengths_scaled_by": 1.0092, "ballistic_conductance_along": {"[1-1-1]": {"in_quanta_of_2e2_over_h_per_nm_of_width": 7.04, "per_area_of_the_cross_section_per_fOhm_m2": 2.31, "the_bulk's_per_fOhm_m2": 1.69, "over_the_bulk's": 1.37, "quanta_with_the_chemical_potential_shifted_by_eV": {"-0.2": 7.26, "-0.1": 7.09, "+0.1": 7.39, "+0.2": 7.72}, "conductivity_over_the_bulk's_if_all_states_had_one_lifetime": 1.42}, "[001]": {"in_quanta_of_2e2_over_h_per_nm_of_width": 8.0, "per_area_of_the_cross_section_per_fOhm_m2": 2.63, "the_bulk's_per_fOhm_m2": 1.74, "over_the_bulk's": 1.51, "quanta_with_the_chemical_potential_shifted_by_eV": {"-0.2": 8.34, "-0.1": 8.1, "+0.1": 8.06, "+0.2": 7.97}, "conductivity_over_the_bulk's_if_all_states_had_one_lifetime": 1.61}}, "density_of_states_at_the_chemical_potential_per_eV_and_atom_of_the_conductor": 1.84, "the_bulk's_density_of_states": 1.33, "work_function_eV": 4.63, "excess_energy_eV_per_atom": 2.768, "excess_energy_per_nominal_surface_J_m2": 2.81}, "PBEsol+SOC": {"lengths_scaled_by": 0.992, "ballistic_conductance_along": {"[1-1-1]": {"in_quanta_of_2e2_over_h_per_nm_of_width": 5.56, "per_area_of_the_cross_section_per_fOhm_m2": 1.85, "the_bulk's_per_fOhm_m2": 1.81, "over_the_bulk's": 1.02, "quanta_with_the_chemical_potential_shifted_by_eV": {"-0.2": 6.46, "-0.1": 4.9, "+0.1": 7.21, "+0.2": 7.26}, "conductivity_over_the_bulk's_if_all_states_had_one_lifetime": 1.09}, "[001]": {"in_quanta_of_2e2_over_h_per_nm_of_width": 6.83, "per_area_of_the_cross_section_per_fOhm_m2": 2.28, "the_bulk's_per_fOhm_m2": 1.86, "over_the_bulk's": 1.22, "quanta_with_the_chemical_potential_shifted_by_eV": {"-0.2": 7.43, "-0.1": 5.81, "+0.1": 7.88, "+0.2": 7.93}, "conductivity_over_the_bulk's_if_all_states_had_one_lifetime": 1.31}}, "density_of_states_at_the_chemical_potential_per_eV_and_atom_of_the_conductor": 1.67, "the_bulk's_density_of_states": 1.3}}, "agreement_on_the_conductance_per_area": {"[1-1-1]": {"range_across_methods_as_percent_of_their_mean": 24, "it_is": "within 3% of the bulk's in at least one method"}, "[001]": {"range_across_methods_as_percent_of_their_mean": 15, "it_is": "above the bulk's in every method"}}, "inside_the_film": {"about": "In r²SCAN. The shares of the conductance along [1-1-1] weigh each state by its projections on the atoms' spheres, which favour d orbitals.", "layers": 1, "percent_of_the_conductance_by_layer_from_the_top": [["Ta", 100.0]]}, "structure_in_r²SCAN": {"repeat_A": [[2.8655, 0.0, 0.0], [-0.9551, 2.7016, 0.0]], "currents'_directions": {"[1-1-1]": [1.0, 0.0, 0.0], "[001]": [0.577, 0.816, 0.0]}, "atoms_A": [["Ta", 0.0, 0.0, 7.5]]}, "run_times": ["r²SCAN relaxation of a bulk crystal, in VASP, 2 runs (1 atoms): 11 to 31 s each on 16 vCPUs (AMD EPYC, Intel Xeon).", "r²SCAN bands of a bulk crystal, in VASP (1 atoms): 319 s on 16 vCPUs (Intel Xeon).", "PBEsol relaxation of a bulk crystal, in VASP, 2 runs (1 atoms): 5 to 12 s each on 16 vCPUs (AMD EPYC, Intel Xeon).", "PBEsol bands of a bulk crystal, in VASP (1 atoms): 77 s on 16 vCPUs (AMD EPYC).", "RPBE relaxation of a bulk crystal, in VASP, 2 runs (1 atoms): 8 to 14 s each on 16 vCPUs (AMD EPYC).", "RPBE bands of a bulk crystal, in VASP (1 atoms): 88 s on 16 vCPUs (AMD EPYC).", "PBEsol bands with spin–orbit coupling of a bulk crystal, in VASP (1 atoms): 309 s on 16 vCPUs (Intel Xeon).", "PBEsol relaxation of a film, in VASP, 2 runs (1 atoms): 9 s each on 16 vCPUs (AMD EPYC, Intel Xeon).", "r²SCAN relaxation of a film, in VASP (1 atoms): 29 s on 16 vCPUs (AMD EPYC).", "r²SCAN single point of a film, in VASP (1 atoms): 109 s on 16 vCPUs (AMD EPYC).", "r²SCAN bands of a film, in VASP (1 atoms): 245 s on 16 vCPUs (Intel Xeon).", "r²SCAN single point of a bulk crystal, in VASP (1 atoms): 79 s on 16 vCPUs (AMD EPYC).", "PBEsol bands of a film, in VASP (1 atoms): 104 s on 16 vCPUs (Intel Xeon).", "PBEsol single point of a bulk crystal, in VASP (1 atoms): 53 s on 16 vCPUs (AMD EPYC).", "RPBE bands of a film, in VASP (1 atoms): 85 s on 16 vCPUs (Intel Xeon).", "RPBE single point of a bulk crystal, in VASP (1 atoms): 39 s on 16 vCPUs (AMD EPYC).", "PBEsol bands with spin–orbit coupling of a film, in VASP (1 atoms): 307 s on 16 vCPUs (AMD EPYC)."]}